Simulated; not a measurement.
{"formula": "SrRhAtO6", "space_group": "P312", "property": "refractive index and optical absorption", "method": {"name": "r²SCAN by independent particles, moved to HSE06's gap, without excitons, local fields, phonons or spin–orbit coupling", "program": "dft", "known_error": "In our tests on 54 crystals with direct gaps over 1.2 eV, it missed the refractive index measured below the gap by 3% on average, while Abbe numbers were about a quarter too high, and absorption near the edge was often only half the measured."}, "notes": ["If p, d or f levels of At form a band edge, spin–orbit coupling mixes them, which can brighten a weak or forbidden transition, though not one that parity forbids.", "The onsets share the error of HSE06's gap. In our tests on 13 compounds of Ru, Rh or Os without moments, to which it gave under 2.3 eV, HSE06's gap was always wider than the measured one, by 0.35 eV on average.", "Coordinates of k are in the reciprocal axes of the conventional cell.", "The remaining notes are on the crystal's structure and ground state.", "Nearly all the compounds of At from which the hull is built are copies of like elements' compounds, so a missing competing phase is likelier than usual.", "Spin–orbit coupling, left out unless a result names it, is strong in At. In our r²SCAN tests it raised four astatides' formation energies by 0.2 eV per At atom, lowered KAtF₄'s by as much, and narrowed the astatides' gaps by up to 0.9 eV."], "caution": "Some of these results are doubtful; see the notes after them.", "structure": {"cell": {"a": 5.357, "c": 5.374}, "sites": [["Sr", "1a", 0, 0, 0], ["Rh", "1d", "1/3", "2/3", 0.5], ["At", "1f", "2/3", "1/3", 0.5], ["O", "6l", 0.0114, 0.3722, 0.7054]], "relaxed_in": "r²SCAN", "starting_structure": "a guess, made by putting other elements into another crystal's structure, with its cell estimated from like compounds, by learned potentials and a fit to DFT's volumes"}, "values": {"refractive_index_at_long_wavelengths": 2.81, "electronic_permittivity": 8.13, "refractive_index_at_589_nm": 1.86, "refractive_index_at_589_nm_by_polarisation": {"across c": 1.79, "along c": 2.0}, "birefringence_at_long_wavelengths": 1.042, "birefringence_at_589_nm": 0.216, "abbe_number": null, "onset_of_direct_absorption_at_1_per_μm_eV": 1.66, "onset_above_band_gap_eV": 0.19, "onset_of_direct_absorption_at_10_per_μm_eV": 1.67, "direct_absorption_at_589_nm_per_μm": 58, "efficiency_of_an_ideal_solar_cell_0.5_μm_thick_by_direct_absorption_percent": 24.0}, "ground_state": {"method": "r²SCAN", "program": "dft", "energy_above_hull_meV_per_atom": 16, "magnetic_order": "none"}, "notes_on_the_results": {"notes": ["Every transition is moved up by 0.82 eV, which makes the least direct gap 1.66 eV, as in HSE06. The band gap in HSE06 is 1.47 eV, and without phonons nothing is absorbed between the two.", "The transition across r²SCAN's least direct gap, at a point near k = (0.33, 0.3, 0.4), is weak: its Kane energy 2|p|²/m is 0.17 eV, as a mean over polarisations (0.25 across c and 0.00 along c). No transition at that point up to 3.0 eV higher has a mean Kane energy of 1 eV. But absorption is strong just above that gap, so the transition across the least direct gap doesn't describe the edge.", "The polarisations' onsets lie close together: their spread, from where one reaches 1 per μm to where all do, is 0.01 eV.", "Up to 9 eV, the mean ε₂, smoothed by 0.1 eV, has 7 peaks, of which the lowest in energy and the most prominent are 24 at 1.8 eV, 3.7 at 5.4 eV, 7.8 at 6.8 eV and 6.6 at 8.5 eV.", "Light of 589 nm lies above the direct gap, so the index there is the real part of a complex one, which we haven't tested and which can change fast with the wavelength. The mean index doesn't rise from 656 nm to 486, where it is 3.19 and 1.05, so it has no Abbe number.", "The mean indices, the absorption, its onsets and the efficiency are from n and k averaged over the three principal polarisations, whose permittivities are the eigenvalues of the complex tensor. The electronic permittivity is the mean of those eigenvalues in the static limit, and so needn't be the mean index squared. At 589 nm the three polarisations have indices of 1.79, 1.79 and 2.00, and coefficients 4πk/λ of 86, 86 and 1.8 per μm. Where the polarisations differ much, a real film or powder can be far from their mean, depending on its grains' size and orientation. Strong transitions at lower photon energies push at least one polarisation's ε₁ near or below zero there. Local fields and those transitions' lifetimes would move and weaken that resonance, so the values at this wavelength are only rough.", "Sunlight (AM1.5G) offers 30.0 mA/cm² above the band gap of 1.47 eV, of which a film 500 nm thick on a mirror, with no reflection at its front, absorbs 22.4 by direct transitions. With only the radiative loss of a perfect absorber with that gap, a film's efficiency would be 24.0%.", "Spin–orbit coupling, which is left out, narrows the least direct gap by 0.07 eV, and may move the onsets by as much.", "The remaining notes are on the crystal's structure and ground state.", "In our tests on compounds of Rh, Ir, Pd, Pt or Au with oxygen or a halogen, so narrow a gap in r²SCAN was typically 45 to 65% narrower than HSE06's, which may itself be too wide."]}, "run_times": {"this_property": ["HSE06 single point with band energies (9 atoms, 5×5×5 k-mesh, bands at 5 k-points): 95 s on 16 vCPUs (Intel Xeon).", "r²SCAN single point with independent-particle optics, 2 runs (9 atoms, 7×7×7 k-mesh): 41 s (1 k-point for the optics, 23 empty bands) and 13 min (39 empty bands, k·p interpolation between the k-points) on 4 vCPUs (Intel Xeon).", "Together these used 80 vCPU-minutes."]}}